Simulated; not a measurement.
{"formula": "Cd2Fe2O7", "space_group": "Fd-3m", "property": "electric field gradients and quadrupole couplings", "method": {"name": "r²SCAN+U (U = 2.5 eV on Fe)", "program": "dft", "known_error": "In our tests on 74 crystals, none a known magnet or with a U, 83 quadrupole couplings lay typically 10% from the measured ones, but small ones can be far off, and in four salts with nearly degenerate d orbitals Fe's Mössbauer splittings were mostly 1.6 to 3 times too large."}, "notes": ["The gradients are for atoms at rest. Vzz is the tensor's principal value of largest size. A coupling is the size of eQVzz/h, for the isotope's tabulated quadrupole moment Q (Stone, IAEA, INDC(NDS)-0833, 2021). A site's number counts its element's sites in the structure's order.", "The gradients are those of the magnetic state, whose order, uneven filling of the orbitals or slight distortion can give a site a gradient or an asymmetry that the structure's symmetry forbids. Where it makes a site's atoms differ, the largest is given. An NQR line leaves out the hyperfine field of that order, which would split it.", "The remaining notes are on the crystal's structure and ground state.", "In our tests on oxides, the gap in r²SCAN with a U missed measured ones by 0.5 eV on average, and was about as often too wide as too narrow.", "r²SCAN+U can choose the wrong magnetic order, or give one to a crystal that really has none."], "caution": "Some of these results are doubtful; see the notes after them.", "structure": {"origin_choice": 2, "cell": {"a": 9.84}, "sites": [["Cd", "16c", 0, 0, 0], ["Fe", "16d", 0.5, 0.5, 0.5], ["O", "8a", 0.125, 0.125, 0.125], ["O", "48f", 0.4315, 0.125, 0.125]], "relaxed_in": "r²SCAN+U (U = 2.5 eV on Fe)", "starting_structure": "a guess, made by putting other elements into another crystal's structure, and relaxing or resizing it with learned potentials"}, "values": {"sites": {"Cd": {"Vzz_1e21_V_per_m2": -18.7, "asymmetry": 0.0}, "Fe": {"Vzz_1e21_V_per_m2": 1.17, "asymmetry": 0.0}, "O1": {"Vzz_1e21_V_per_m2": 0.0}, "O2": {"Vzz_1e21_V_per_m2": 10.0, "asymmetry": 0.92, "Vzz_axis": "along ⟨110⟩", "isotope": "17O", "quadrupole_coupling_size_MHz": 6.2, "highest_NQR_line_MHz": 1.66}}}, "ground_state": {"method": "r²SCAN+U", "program": "dft", "energy_above_hull_meV_per_atom": 126, "magnetic_order": "ferromagnetic"}, "notes_on_the_results": {"notes": ["By Löwdin's projections, O2's p orbital along the axis of Vzz holds 1.48 electrons, and the two across it 1.73 each on average. These counts move charge from anions to cations, so they compare only between sites with like neighbours, and to about 0.03 electron. In our tests such counts followed large changes of a gradient, but not always those of about 10%.", "Where the asymmetry is near 1, Vzz's sign and axis say little.", "The remaining notes are on the crystal's structure and ground state.", "The electrons with a U may settle in several states, and this is the lowest that a search found in this cell."]}, "run_times": {"this_property": ["r²SCAN+U single point with electric field gradients (22 atoms, 6×6×6 k-mesh, spin-polarised): 99 s on 4 vCPUs (Intel Xeon).", "r²SCAN+U single point (22 atoms, 6×6×6 k-mesh, spin-polarised): 73 s on 4 vCPUs (Intel Xeon).", "Together these used 11 vCPU-minutes."]}}